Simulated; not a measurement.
{"formula": "NiAg3Al6", "space_group": "Pnnm", "property": "orbital make-up of the electronic states", "method": {"name": "r²SCAN, with Löwdin's projections of the states", "program": "our DFT code", "known_error": "In our tests on 61 crystals, our DFT code and VASP agreed within 0.05 eV on a centre and 1 point on a share nine times in ten, but another choice of orbitals often changes a share by 10 to 60% of itself, and typically moves a centre by 0.1 eV, or by 0.3 for an early metal's d and 0.7 for a metal's p."}, "notes": ["Our DFT code projects the states on free atoms' orbitals, made orthogonal by Löwdin's method, and our own script averages over energy, so counts and shares are approximate.", "A shell's centre is the mean energy of the middle 80% of its filled states, over all its element's atoms, and its marks are the means around their 10% and 90% points. Its count includes its share of the bonds, so a formally empty shell has one too.", "Energies are from the Fermi level, and states are counted down to −12 eV, or −17 for Al 3p. A shell may have gaps between its marks, so its centre is a mean and needn't be a level. Weight in a distant band can pull a mark far out, and the centre too.", "Densities of states are of both spins, and are converged to about 5%, except beside narrow peaks and in dips. Those at the Fermi level are averaged over about 0.1 eV, so beside a steep edge they take in its tail.", "The rest of the states lies in shells that aren't named, such as most elements' outer s, or in no orbital, as between the atoms. Most metals' empty p shells aren't projected on, so their neighbours' counts and shares take in part of that weight."], "values": {"filled_shells": {"Ni 3d": {"electrons_per_atom": 8.9, "centre_eV": -2.78, "lower_mark_eV": -3.9, "upper_mark_eV": -1.6}, "Ag 4d": {"electrons_per_atom": 9.7, "centre_eV": -6.23, "lower_mark_eV": -7.4, "upper_mark_eV": -4.7}, "Al 3p": {"electrons_per_atom": 2.3, "centre_eV": -4.15, "lower_mark_eV": -8.2, "upper_mark_eV": -0.9}}, "states_at_the_fermi_level_per_eV_per_atom": 0.23, "mean_states_per_eV_per_atom_in_ranges_from_the_fermi_level": {"−1.5 to 0 eV": 0.28, "−0.3 to 0 eV": 0.25, "0 to 0.3 eV": 0.21, "0 to 1.5 eV": 0.31}, "shares_at_the_fermi_level_percent": {"Al 3p": 56, "Ni 3d": 12, "Ag 4d": 5, "the rest": 27}, "states_at_the_fermi_level_per_eV_per_atom_of_its_element": {"Ni 3d": 0.27, "Ag 4d": 0.039, "Al 3p": 0.21}}, "structure": {"cell": {"a": 7.558, "b": 10.096, "c": 4.202}, "sites": [["Ni", "2a", 0, 0, 0], ["Ag", "2c", 0, 0.5, 0], ["Ag", "4g", 0.3471, 0.1517, 0], ["Al", "4g", 0.0225, 0.2404, 0], ["Al", "4g", 0.2931, 0.877, 0], ["Al", "4g", 0.3528, 0.5725, 0]], "relaxed_in": "r²SCAN", "starting_structure": "a calculated one from the Alexandria database"}, "ground_state": {"method": "r²SCAN", "program": "our DFT code", "energy_above_hull_meV_per_atom": 85, "magnetic_order": "none"}, "notes_on_the_results": {"notes": ["Within 1.5 eV of the Fermi level the density of states, per eV and atom and averaged over about 0.1 eV, is highest (0.46) at +1.25 eV. Within 1.5 eV of the Fermi level it is lowest (0.20) at +0.25 eV."]}, "run_times": {"this_property": ["Our DFT code, r²SCAN single point with density of states (20 atoms, 180 k-points, 1,008-point k-mesh for the density of states): 68 s on 16 vCPUs (Intel Xeon)."]}}